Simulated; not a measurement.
{"formula": "Li4FeO4", "space_group": "P-1", "property": "orbital make-up of the electronic states", "method": {"name": "r²SCAN+U (U = 2.5 eV on Fe), with Löwdin's projections of the states", "program": "our DFT code", "known_error": "In our tests on eleven compounds of Cr to Ni, VASP's U, which acts on other orbitals than our DFT code's, gave the d states 1 to 9 points more of the valence edge, in one made the lowest empty state another band's, and moved the d states' centre up by up to 0.4 eV and the anion's p down by up to 0.6 in the five where those were compared, while another choice of orbitals often changes a share by 10 to 60% of itself."}, "notes": ["Our DFT code projects the states on free atoms' orbitals, made orthogonal by Löwdin's method, and our own script averages over energy, so counts and shares are approximate.", "A shell's centre is the mean energy of the middle 80% of its filled states, over all its element's atoms, and its marks are the means around their 10% and 90% points. Its count includes its share of the bonds, so a formally empty shell has one too.", "What a shell has below the lowest energy that is counted, as in the 2s bands of N, O and F, is left out, so its count can be short.", "Energies are from the valence-band top, and states are counted down to −12 eV. A shell may have gaps between its marks, so its centre is a mean and needn't be a level. Weight in a distant band can pull a mark far out, and the centre too.", "The U lowers the filled states of the shell that it acts on and raises the empty ones, so these figures depend on its size.", "The shares of the highest filled and the lowest empty state are means over any states that are degenerate with them. Those within 0.3 eV can differ, since a flatter band nearby can outweigh that state.", "The rest of the states lies in shells that aren't named, such as most elements' outer s, or in no orbital, as between the atoms. Most metals' empty p shells aren't projected on, so their neighbours' counts and shares take in part of that weight.", "The remaining notes are on the crystal's structure and ground state.", "In our tests on oxides, the gap in r²SCAN with a U missed measured ones by 0.5 eV on average, and was about as often too wide as too narrow.", "r²SCAN+U can choose the wrong magnetic order, or give one to a crystal that really has none."], "caution": "The crystal's structure or ground state is in some doubt; see the notes after the results.", "structure": {"cell": {"a": 5.035, "b": 5.299, "c": 7.683, "alpha": 70.61, "beta": 77.6, "gamma": 65.78}, "sites": [["Li", "2i", 0.1902, 0.3301, 0.2917], ["Li", "2i", 0.2484, 0.5604, 0.9327], ["Li", "2i", 0.2517, 0.7386, 0.4991], ["Li", "2i", 0.2548, 0.0283, 0.0785], ["Fe", "2i", 0.239, 0.1036, 0.7243], ["O", "2i", 0.0043, 0.9395, 0.6925], ["O", "2i", 0.071, 0.3388, 0.8707], ["O", "2i", 0.3234, 0.3303, 0.5099], ["O", "2i", 0.4736, 0.8073, 0.8912]], "relaxed_in": "r²SCAN+U (U = 2.5 eV on Fe)", "starting_structure": "a calculated one from the Alexandria database"}, "values": {"filled_shells": {"Fe 3d": {"electrons_per_atom": 5.7, "centre_eV": -5.09, "lower_mark_eV": -6.5, "upper_mark_eV": -1.4}, "O 2p": {"electrons_per_atom": 5.2, "centre_eV": -2.44, "lower_mark_eV": -4.5, "upper_mark_eV": -0.9}}, "shares_within_0.3_eV_of_the_valence_band_top_percent": {"O 2p": 79, "Fe 3d": 19, "the rest": 3}, "shares_within_0.3_eV_of_the_conduction_band_bottom_percent": {"O 2p": 64, "Fe 3d": 31, "the rest": 5}, "shares_of_the_highest_filled_state_percent": {"O 2p": 79, "Fe 3d": 19, "the rest": 2}, "shares_of_the_lowest_empty_state_percent": {"O 2p": 62, "Fe 3d": 32, "the rest": 6}}, "ground_state": {"method": "r²SCAN+U", "program": "our DFT code", "energy_above_hull_meV_per_atom": 64, "magnetic_order": "antiferromagnetic"}, "notes_on_the_results": {"notes": ["The remaining notes are on the crystal's structure and ground state.", "The electrons with a U may settle in several states, and this is the lowest that a search found in this cell."]}, "run_times": {"this_property": ["Our DFT code, r²SCAN+U single point with density of states (36 atoms, 96 k-points, 560-point k-mesh for the density of states, spin-polarised): 10 min on 16 vCPUs (Intel Xeon)."]}}